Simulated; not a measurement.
{"formula": "BaGa2Ge2O8", "space_group": "P2_1/c", "property": "phonon spectrum", "method": {"name": "harmonic phonons by finite displacements in r²SCAN", "program": "The DFT code for the forces and phonopy 4.13 for the interpolation, with our own scripts for the force constants and sums", "known_error": "In our tests of r²SCAN on insulators without moments, the highest optical frequency at Γ, without any longitudinal shift, was typically 1.3% from the measured one (91 crystals) and the entropy at 298 K 1.2% (62), with nine in ten within about 6 and 4%, but one soft polar mode was 30% too low."}, "notes": ["The force constants are from frozen waves at 8 distinct wavevectors, on a superlattice that is at least 17 Å across.", "The LO–TO splitting is from Born charges and ε∞ found by perturbation theory with r²SCAN.", "The optical frequencies at Γ are without the shift of the longitudinal modes.", "The sums over the modes are given whether or not the crystal survives to each temperature, and leave out anharmonicity and thermal expansion.", "An instability between the calculated wavevectors could be missed, as could a weak one to a uniform strain.", "The Debye temperature is that of a Debye spectrum with the same mean frequency, and can lie far from the usual one, which rests on the sound waves.", "The dispersion's lines are in the reciprocal axes of the conventional cell, and run from Γ up to the wave that doubles the primitive cell. A point with * is interpolated, which is least sure for the lowest branches, and can make a real mode imaginary. At ζ = 0 the longitudinal modes have their shift for that direction. Only the lowest and the highest modes are listed, and … stands for the rest.", "Wavevectors q are in the reciprocal axes of the conventional cell.", "The remaining notes are on the crystal's structure and ground state.", "The gap in r²SCAN is typically 20 to 30% too narrow, by our tests."], "structure": {"cell": {"a": 8.794, "b": 9.954, "c": 9.372, "beta": 90.32}, "sites": [["Ba", "4e", 0.2499, 0.0879, 0.1087], ["Ga", "4e", 0.0712, 0.6919, 0.0615], ["Ga", "4e", 0.4328, 0.0798, 0.7288], ["Ge", "4e", 0.0628, 0.0835, 0.7355], ["Ge", "4e", 0.4386, 0.6961, 0.065], ["O", "4e", 0.006, 0.0771, 0.3027], ["O", "4e", 0.0587, 0.6336, 0.6257], ["O", "4e", 0.0629, 0.1916, 0.5898], ["O", "4e", 0.2447, 0.0879, 0.8137], ["O", "4e", 0.2609, 0.6433, 0.0065], ["O", "4e", 0.4297, 0.1906, 0.5746], ["O", "4e", 0.4411, 0.6363, 0.624], ["O", "4e", 0.4928, 0.0896, 0.2992]], "relaxed_in": "r²SCAN", "starting_structure": "a measured one from the Crystallography Open Database"}, "values": {"has_imaginary_modes": false, "highest_frequency_cm-1": 902, "optical_frequencies_at_gamma_cm-1": [52, 57, 60, 60, 62, 67, 69, 76, 77, 82, 87, 87, 89, 92, 97, 97, 98, 100, 102, 102, 105, 107, 107, 111, 111, 117, 120, 121, 123, 130, 131, 133, 140, 140, 144, 154, 154, 157, 166, 168, 170, 171, 173, 174, 177, 181, 184, 185, 188, 196, 202, 203, 205, 211, 213, 220, 220, 223, 238, 238, 240, 247, 249, 250, 251, 254, 257, 263, 266, 272, 273, 273, 273, 287, 287, 290, 293, 298, 300, 304, 313, 316, 319, 324, 333, 335, 340, 344, 350, 440, 451, 454, 458, 470, 471, 477, 480, 487, 488, 490, 492, 493, 493, 497, 501, 509, 512, 517, 518, 520, 528, 532, 543, 543, 544, 548, 553, 553, 558, 597, 603, 735, 736, 747, 751, 752, 754, 768, 770, 778, 779, 783, 789, 794, 797, 808, 808, 818, 831, 843, 844, 851, 854, 854, 857, 857, 860, 864, 870, 882, 883, 883, 884], "highest_longitudinal_frequency_at_gamma_cm-1": 902, "frequencies_at_zone_boundary_cm-1": {"q = (0, 0, 1/2)": [39, 39, 46, 46, 63, 63, 66, 66, 71, 71, 76, 76, 80, 80, 83, 83, 90, 90, 92, 92, 101, 101, 103, 103, 104, 104, 110, 110, 120, 120, 128, 128, 129, 129, 140, 140, 147, 147, 152, 152, 154, 154, 167, 167, 173, 173, 180, 180, 186, 186, 191, 191, 198, 198, 205, 205, 213, 213, 222, 222, 227, 227, 242, 242, 244, 244, 255, 255, 260, 260, 265, 265, 266, 266, 277, 277, 284, 284, 291, 291, 302, 302, 307, 307, 321, 321, 322, 322, 341, 341, 349, 349, 448, 448, 456, 456, 476, 476, 483, 483, 490, 490, 491, 491, 493, 493, 502, 502, 514, 514, 522, 522, 527, 527, 534, 534, 543, 543, 550, 550, 555, 555, 604, 604, 736, 736, 750, 750, 752, 752, 776, 776, 778, 778, 792, 792, 801, 801, 814, 814, 822, 822, 852, 852, 852, 852, 856, 856, 859, 859, 877, 877, 882, 882, 884, 884], "q = (1/2, 0, 0)": [39, 39, 50, 52, 60, 62, 66, 66, 69, 70, 73, 74, 80, 80, 83, 83, 92, 93, 97, 98, 98, 99, 102, 102, 108, 109, 111, 111, 112, 112, 115, 122, 131, 134, 139, 140, 141, 146, 148, 152, 154, 160, 162, 164, 176, 176, 177, 179, 185, 190, 190, 191, 194, 203, 205, 208, 214, 218, 224, 225, 230, 230, 232, 240, 243, 244, 250, 250, 251, 262, 262, 270, 275, 275, 275, 282, 288, 288, 291, 292, 297, 302, 308, 310, 319, 324, 329, 334, 334, 339, 344, 347, 446, 447, 452, 453, 469, 470, 473, 482, 485, 485, 492, 492, 497, 500, 501, 508, 513, 514, 520, 522, 525, 528, 531, 534, 542, 543, 548, 555, 576, 583, 594, 594, 736, 737, 750, 750, 757, 758, 759, 767, 780, 783, 786, 787, 795, 801, 810, 811, 839, 845, 846, 849, 850, 851, 853, 854, 857, 859, 866, 867, 884, 886, 895, 896], "q = (0, 1/2, 0)": [42, 42, 45, 45, 58, 58, 67, 67, 72, 72, 74, 74, 83, 83, 86, 86, 93, 93, 95, 95, 96, 96, 100, 100, 104, 104, 108, 108, 121, 121, 129, 129, 135, 135, 139, 139, 144, 144, 146, 146, 147, 147, 166, 166, 176, 176, 179, 179, 183, 183, 195, 195, 198, 198, 207, 207, 214, 214, 225, 225, 226, 226, 242, 242, 246, 246, 254, 254, 257, 257, 263, 263, 269, 269, 276, 276, 288, 288, 294, 294, 300, 300, 308, 308, 318, 318, 333, 333, 342, 342, 345, 345, 448, 448, 456, 456, 471, 471, 482, 482, 484, 484, 490, 490, 493, 493, 500, 500, 513, 513, 515, 515, 528, 528, 537, 537, 542, 542, 550, 550, 580, 580, 592, 592, 742, 742, 748, 748, 758, 758, 774, 774, 782, 782, 793, 793, 798, 798, 812, 812, 828, 828, 844, 844, 852, 852, 855, 855, 859, 859, 874, 874, 882, 882, 886, 886], "q = (1/2, 1/2, 0)": [49, 49, 59, 59, 62, 62, 64, 64, 71, 71, 72, 72, 78, 78, 82, 82, 93, 93, 99, 99, 100, 100, 102, 102, 108, 108, 111, 111, 115, 115, 126, 126, 131, 131, 136, 136, 143, 143, 146, 146, 153, 153, 158, 158, 171, 171, 176, 176, 187, 187, 193, 193, 205, 205, 213, 213, 218, 218, 223, 223, 231, 231, 239, 239, 240, 240, 248, 248, 260, 260, 267, 267, 275, 275, 278, 278, 288, 288, 290, 290, 294, 294, 312, 312, 318, 318, 333, 333, 340, 340, 344, 344, 447, 447, 453, 453, 471, 471, 477, 477, 485, 485, 486, 486, 502, 502, 505, 505, 514, 514, 518, 518, 527, 527, 535, 535, 550, 550, 555, 555, 577, 577, 585, 585, 744, 744, 750, 750, 755, 755, 764, 764, 783, 783, 788, 788, 799, 799, 807, 807, 843, 843, 847, 847, 850, 850, 853, 853, 859, 859, 864, 864, 884, 884, 896, 896], "q = (1/2, 0, 1/2)": [50, 50, 52, 52, 62, 62, 63, 63, 69, 69, 71, 71, 79, 79, 81, 81, 89, 89, 90, 90, 101, 101, 103, 103, 107, 107, 110, 110, 123, 123, 125, 125, 127, 127, 132, 132, 147, 147, 151, 151, 162, 162, 165, 165, 175, 175, 182, 182, 185, 185, 192, 192, 195, 195, 208, 208, 216, 216, 224, 224, 230, 230, 235, 235, 239, 239, 254, 254, 258, 258, 264, 264, 268, 268, 278, 278, 289, 289, 291, 291, 300, 300, 309, 309, 321, 321, 333, 333, 340, 340, 344, 344, 449, 449, 450, 450, 475, 475, 478, 478, 482, 482, 492, 492, 497, 497, 508, 508, 515, 515, 521, 521, 527, 527, 531, 531, 541, 541, 552, 552, 581, 581, 587, 587, 736, 736, 751, 751, 756, 756, 763, 763, 782, 782, 789, 789, 801, 801, 805, 805, 841, 841, 846, 846, 852, 852, 855, 855, 860, 860, 865, 865, 888, 888, 890, 890], "q = (0, 1/2, 1/2)": [51, 51, 55, 55, 58, 58, 61, 61, 68, 68, 74, 74, 74, 74, 81, 81, 88, 88, 99, 99, 100, 100, 104, 104, 107, 107, 111, 111, 121, 121, 128, 128, 134, 134, 137, 137, 146, 146, 149, 149, 153, 153, 169, 169, 173, 173, 182, 182, 185, 185, 193, 193, 198, 198, 200, 200, 211, 211, 221, 221, 227, 227, 240, 240, 248, 248, 252, 252, 260, 260, 261, 261, 268, 268, 274, 274, 292, 292, 292, 292, 297, 297, 311, 311, 314, 314, 329, 329, 344, 344, 345, 345, 453, 453, 453, 453, 478, 478, 481, 481, 483, 483, 491, 491, 494, 494, 501, 501, 512, 512, 518, 518, 530, 530, 535, 535, 541, 541, 549, 549, 575, 575, 592, 592, 744, 744, 746, 746, 757, 757, 772, 772, 777, 777, 792, 792, 801, 801, 815, 815, 817, 817, 850, 850, 854, 854, 854, 854, 860, 860, 877, 877, 882, 882, 886, 886], "q = (1/2, 1/2, 1/2)": [54, 54, 54, 54, 63, 63, 64, 64, 71, 71, 71, 71, 78, 78, 80, 80, 84, 84, 84, 84, 100, 100, 104, 104, 112, 112, 113, 113, 121, 121, 122, 122, 140, 140, 142, 142, 143, 143, 144, 144, 155, 155, 161, 161, 174, 174, 176, 176, 188, 188, 196, 196, 196, 196, 209, 209, 219, 219, 220, 220, 227, 227, 232, 232, 244, 244, 252, 252, 263, 263, 264, 264, 271, 271, 276, 276, 288, 288, 291, 291, 302, 302, 303, 303, 323, 323, 333, 333, 341, 341, 343, 343, 449, 449, 451, 451, 475, 475, 478, 478, 484, 484, 486, 486, 501, 501, 504, 504, 515, 515, 519, 519, 530, 530, 532, 532, 551, 551, 554, 554, 577, 577, 581, 581, 745, 745, 748, 748, 759, 759, 759, 759, 781, 781, 789, 789, 802, 802, 804, 804, 841, 841, 845, 845, 853, 853, 854, 854, 860, 860, 864, 864, 889, 889, 890, 890]}, "dispersion_cm-1": {"(ζ, 0, 0)": {"ζ = 0": [0, 0, 0, 54, 57, 60, 60, 62, 67, 69, 76, 77, 82, 87, 87, 89, 92, "…", 870, 882, 883, 884, 902], "ζ = 1/4*": [21, 26, 46, 50, 57, 60, 66, 68, 69, 70, 72, 76, 78, 80, 84, "…", 869, 883, 885, 888, 900], "ζ = 1/2": [39, 39, 50, 52, 60, 62, 66, 66, 69, 70, 73, 74, 81, 81, 83, 83, 92, "…", 867, 884, 886, 895, 896]}, "(0, ζ, 0)": {"ζ = 0": [0, 0, 0, 52, 57, 60, 60, 62, 67, 69, 76, 77, 82, 87, 87, 89, 92, "…", 876, 882, 883, 884, 886], "ζ = 1/4*": [22, 24, 41, 56, 58, 59, 62, 62, 64, 71, 74, 76, 79, 82, 88, "…", 875, 882, 884, 884, 886], "ζ = 1/2": [42, 42, 45, 45, 58, 58, 67, 67, 72, 72, 74, 74, 83, 83, 86, 86, 93, 93, 95, 95, 96, 96, 100, 100, 104, 104, 108, 108, 121, 121, "…", 855, 855, 859, 859, 874, 874, 882, 882, 886, 886]}, "(0, 0, ζ)": {"ζ = 0": [0, 0, 0, 52, 57, 60, 60, 62, 67, 69, 76, 77, 85, 87, 87, 89, 95, "…", 880, 882, 883, 883, 884], "ζ = 1/4*": [20, 24, 35, 50, 53, 62, 62, 69, 70, 73, 74, 75, 82, 83, 86, "…", 879, 882, 882, 883, 884], "ζ = 1/2": [39, 39, 46, 46, 63, 63, 66, 66, 71, 71, 76, 76, 80, 80, 83, 83, 90, 90, 92, 92, 101, 101, 103, 103, 104, 104, 110, 110, 120, 120, "…", 856, 856, 859, 859, 877, 877, 882, 882, 884, 884]}}, "density_of_states": {"bin_width_cm-1": 50, "percent_of_modes": [1, 12, 11, 9, 8, 9, 7, 0, 1, 8, 8, 3, 0, 0, 2, 6, 4, 8, 0]}, "mean_frequency_cm-1": 380, "mean_frequency_by_element_cm-1": {"Ba": 94, "Ga": 254, "Ge": 302, "O": 467}, "debye_temperature_of_the_mean_frequency_K": 729, "widest_gap_cm-1": 124, "branch_groups": [{"branches": 92, "range_cm-1": [0, 350], "kinetic_energy_percent": {"O": 46, "Ga": 21, "Ge": 20, "Ba": 13}}, {"branches": 4, "range_cm-1": [440, 460], "kinetic_energy_percent": {"O": 83, "Ga": 10}}, {"branches": 28, "range_cm-1": [469, 611], "kinetic_energy_percent": {"O": 76, "Ga": 13, "Ge": 11}}, {"branches": 32, "range_cm-1": [735, 902], "kinetic_energy_percent": {"O": 90}}], "zero_point_energy_meV_per_atom": 70.7, "vibrational_free_energy_meV_per_atom": {"50 K": 70, "100 K": 68, "200 K": 57, "298 K": 38, "600 K": -53, "1000 K": -229}, "vibrational_entropy_J_per_K_mol_atoms": {"50 K": 2.1, "100 K": 6.6, "200 K": 14.7, "298 K": 21.4, "600 K": 35.9, "1000 K": 47.9}, "isochoric_heat_capacity_J_per_K_mol_atoms": {"50 K": 4.1, "100 K": 8.9, "200 K": 14.9, "298 K": 18.4, "600 K": 22.7, "1000 K": 24.1}, "isochoric_specific_heat_at_298_K_J_per_g_K": 0.435, "mean_on_site_force_constant_N_per_m": {"Ba": 88, "Ga": 388, "Ge": 607, "O": 274}, "rms_displacement_along_one_axis_at_298_K_Å": {"Ba": 0.098, "Ga": 0.085, "Ge": 0.082, "O": 0.113}, "rms_displacement_along_one_axis_at_0_K_Å": {"Ba": 0.039, "Ga": 0.039, "Ge": 0.037, "O": 0.062}, "rms_displacement_by_axis_at_298_K_Å": {"Ba": {"a": 0.093, "b": 0.091, "c": 0.11}, "Ga": {"a": 0.086, "b": 0.081, "c": 0.089}, "Ge": {"a": 0.082, "b": 0.078, "c": 0.086}, "O": {"a": 0.111, "b": 0.111, "c": 0.116}}}, "ground_state": {"method": "r²SCAN", "program": "dft", "energy_above_hull_meV_per_atom": 0, "magnetic_order": "none"}, "notes_on_the_results": {"notes": ["The zone's boundary is listed only where a wave doubles the cell. The softest mode there has 29% of its kinetic energy on Ba, 25% on Ge, 24% on Ga and 23% on O, and moves the atoms mostly along a.", "The remaining notes are on the crystal's structure and ground state.", "An estimate puts this formula's other structure higher. It rests on a stored DFT result in the DFT code's r²SCAN+rVV10, shifted by a fit to the scale of the DFT code's r²SCAN. Only the shift depends on a structure that a learned potential relaxed."]}, "run_times": {"this_property": ["r²SCAN single point, 352 runs: from 10 s (52 atoms, 16 k-points) to 2.0 min (104 atoms, 8 k-points) on 16 vCPUs, summing to 4.0 h.", "r²SCAN DFPT permittivity and Born charges with their ground state (52 atoms, 16 k-points, further k-points of its own for the field's response): 69 s on 16 vCPUs (AMD EPYC).", "phonopy, phonon spectrum and thermal properties from given force constants (52 atoms): 45 s on 4 vCPUs (Intel Xeon).", "phonopy, phonon density of states from given force constants (52 atoms): 5 s on 4 vCPUs (Intel Xeon).", "phonopy, phonon dispersion from given force constants (52 atoms): 3 s on 4 vCPUs (Intel Xeon).", "Together these used 65 vCPU-hours."]}}